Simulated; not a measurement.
{"formula": "SrAu9Sn2", "space_group": "R-3m", "property": "electric field gradients and quadrupole couplings", "method": {"name": "r²SCAN", "program": "dft", "known_error": "These runs use's own PAW data, which differ from the ground state's."}, "notes": ["The gradients are for atoms at rest. Vzz is the tensor's principal value of largest size. A coupling is the size of eQVzz/h, for the isotope's tabulated quadrupole moment Q (Stone, IAEA, INDC(NDS)-0833, 2021). A site's number counts its element's sites in the structure's order.", "Spin–orbit coupling is left out, which can move the gradients at and beside Au and Sn. In our tests it moved some heavy elements' by next to nothing, and Bi's in Bi₂Se₃ by over half."], "caution": "Some of these results are doubtful; see the notes after them.", "values": {"sites": {"Sr": {"Vzz_1e21_V_per_m2": 5.8, "asymmetry": 0.0, "isotope": "87Sr", "quadrupole_coupling_size_MHz": 42.8, "highest_NQR_line_MHz": 7.13}, "Au1": {"Vzz_1e21_V_per_m2": -23.8, "asymmetry": 0.0, "Vzz_axis": "along c", "isotope": "197Au", "quadrupole_coupling_size_MHz": 315, "highest_NQR_line_MHz": 157}, "Au2": {"Vzz_1e21_V_per_m2": -24.2, "asymmetry": 0.01, "Vzz_axis": "along c", "isotope": "197Au", "quadrupole_coupling_size_MHz": 320, "highest_NQR_line_MHz": 160}, "Au3": {"Vzz_1e21_V_per_m2": -20.7, "asymmetry": 0.87, "isotope": "197Au", "quadrupole_coupling_size_MHz": 274, "highest_NQR_line_MHz": 153}, "Sn": {"Vzz_1e21_V_per_m2": -1.31, "asymmetry": 0.27}}}, "structure": {"cell": {"a": 5.685, "c": 27.405}, "sites": [["Sr", "3a", 0, 0, 0], ["Au", "3b", 0, 0, 0.5], ["Au", "6c", 0, 0, 0.3331], ["Au", "18h", 0.1665, 0.8335, 0.2503], ["Sn", "6c", 0, 0, 0.1594]], "relaxed_in": "r²SCAN", "starting_structure": "a calculated one from the Alexandria database"}, "ground_state": {"method": "r²SCAN", "program": "dft", "energy_above_hull_meV_per_atom": 74, "magnetic_order": "none"}, "notes_on_the_results": {"notes": ["By Löwdin's projections in the DFT code, Au1's d orbitals hold 9.73 electrons, and dxy + dx²−y² − (dxz + dyz)/2 − dz² is 0.00, with z along the axis of Vzz; Au2's d orbitals hold 9.73 electrons, and dxy + dx²−y² − (dxz + dyz)/2 − dz² is +0.04, with z along the axis of Vzz; Au3's d orbitals hold 9.73 electrons, and dxy + dx²−y² − (dxz + dyz)/2 − dz² is +0.03, with z along the axis of Vzz. These counts move charge from anions to cations, so they compare only between sites with like neighbours, and to about 0.03 electron. A positive imbalance makes Vzz more positive, but uneven p orbitals, which aren't counted, often outweigh it.", "The gradient at Au1, Au2 and Au3 is less sure than the known error says. Those of linear gold(I) were 11 to 38% too small, and those of square-planar gold(III) up to 1.9 mm/s off, most of all where the measured one is near zero.", "At Sr and Sn, a coarser mesh of k-points may change the gradient by up to a quarter, or by 0.04 × 10²¹ V/m² where it is small.", "Where the asymmetry is near 1, Vzz's sign and axis say little.", "The remaining notes are on the crystal's structure and ground state.", "The crystal's relaxation began in space group C2/m with 12 atoms in the primitive cell, and ended within 0.03 Å of the higher symmetry of space group R-3m."]}, "run_times": {"this_property": ["r²SCAN single point with electric field gradients (12 atoms, 726 k-points): 2.7 min on 16 vCPUs (Intel Xeon).", "r²SCAN single point with electric field gradients on a coarser k-mesh as a check (12 atoms, 375 k-points): 2.5 min on 4 vCPUs (Intel Xeon).", "r²SCAN single point (12 atoms, 375 k-points): 19 s on 16 vCPUs (AMD EPYC).", "Together these used 59 vCPU-minutes."]}}